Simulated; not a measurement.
{"reaction": "Cd(OtBu)2 → Cd(OtBu) + OtBu", "what": "Loss of OtBu from bis(tert-butoxo)cadmium as a radical, in the gas", "ligands": {"OtBu": "tert-butoxo"}, "about": "Each species is calculated as one uncharged molecule in vacuum, in its lowest form found, whatever its form in a real solid, liquid or vapour. Molecules are chosen to fill series, and some have never been made.", "series": ["Loss of OtBu from M(OtBu)2 as a radical, in the gas", "Loss of X from CdX2 as a radical, in the gas"], "method": {"program": "The DFT code, in Gaussian basis sets, with all electrons and scalar relativity (X2C).", "structures": "Shapes, conformers and spins were searched with the learned potential OrbMol-v2. The lowest few of each spin were then relaxed in PBE0-D3(BJ), which also gave the harmonic vibrations. That used x2c-TZVPPall on C and H, and the energies' basis on other atoms.", "energies": "Single points on those structures, each with a search for lower electronic states, in x2c-TZVPPall (quadruple zeta from K on) with added diffuse functions, and with no counterpoise correction. Open shells are unrestricted, and so is a singlet where that lowers it. Each species has the spin that is lowest in ωB97M-V, which is the main method. ωB97M(2) is a double hybrid.", "CCSD(T)": "On restricted Hartree–Fock orbitals, in x2c-TZVPPall, plus MP2's change on going to x2c-QZVPPall with added diffuse functions. Hf to Hg instead have cc-pwCVTZ-PP and cc-pwCVQZ-PP, with core potentials. The valence is correlated, with any shells just under it, and the rest is frozen. It isn't extrapolated to a complete basis.", "thermal_terms": "An ideal gas at 1 bar, of rigid rotors with PBE0-D3(BJ)'s unscaled harmonic vibrations. The entropy of modes under about 100 cm⁻¹ is damped by Grimme's formula. Only one conformer counts, so entropies and free energies of floppy molecules are rough. All the methods share these terms, and the spin–orbit shift.", "charges_and_bond_orders": "Intrinsic charges and spin populations come from the DFT code's own form of intrinsic atomic orbitals, and bond orders are Wiberg–Mayer indices in similar orbitals.", "spin_orbit_coupling": "Its shift is that of self-consistent two-component PBE0, in a triple-zeta basis with spin–orbit core potentials on heavy atoms. A light degenerate radical has its first-order lowering instead, and a free F, Cl or Br atom has its hydride's shift plus that lowering (an atom's from the DFT code's built-in PBE atom)."}, "check_against_measurements": "This reaction counts as unchecked, as the check had too few cases like it. On 36 measured main-group bond enthalpies (nearly all to H, halogens or alkyls, and none of them to Ga or In), ωB97M-V is off by a mean of 10 kJ/mol (3.1%), and passes the marks that were set beforehand.", "check_of_the_search": "Of 139 random reactions that were searched again, with 2.5 times the effort and other random starts, 0 of 263 species and 2 of 32 saddles came out over 4 kJ/mol lower. The largest fall in a barrier was 41 kJ/mol (13%). The reaction enthalpies moved by a mean of 0.1 kJ/mol (0.04%). That leaves out 1 whose repeat hadn't ended.", "products_less_reactants": {"enthalpy_at_298_K_kJ_per_mol": {"ωB97M-V": 294.8, "PBE0-D3(BJ)": 273.3, "r²SCAN-D4": 271.3, "ωB97M(2)": 297.6, "CCSD(T)": 302.5}, "agreement": "The 5 values agree on its sign. They span 31 kJ/mol, or 11% of ωB97M-V's.", "its_parts_kJ_per_mol": {"ωB97M-V electronic energy": 303.4, "spin–orbit shift": -0.6, "PBE0-D3(BJ) zero-point energy": -8.4, "heating to 298 K": 0.3}, "PBE0-D3(BJ)_entropy_at_298_K_J_per_mol_K": 184, "ωB97M-V_Gibbs_energy_at_1_bar_kJ_per_mol": {"298 K": 240, "500 K": 199, "700 K": 159}, "D3(BJ)_dispersion's_part_of_PBE0's_value_kJ_per_mol": 12.2}, "the_broken_bond_in_PBE0-D3(BJ)": {"ligand": "OtBu", "distances_Å": {"Cd–O": 1.966}, "bond_order": 0.48, "relaxed_force_constant_N_per_m": 278, "ligand's_intrinsic_charge_e": -0.68, "ligand's_Bader_charge_e": -0.58, "electronic_energy_to_part_the_unrelaxed_fragments_kJ_per_mol": 292, "their_relaxation_afterwards_kJ_per_mol": {"the rest": -6, "the ligand": -5}}, "ceilings_on_the_rate": {"method": "A rough ceiling, as no path was searched: the equilibrium constant, times the rate at which the two products would rejoin if every collision of hard spheres 5 Å across did so, and at most kT/h. A barrier to rejoining, a change of spin or the need to line up makes the real rate lower, perhaps by powers of ten. It's the forward rate alone, in the high-pressure limit, so a small molecule at a reactor's pressure can be far slower, and a surface far faster. The rates aren't checked against measurements, and an error of 10 kJ/mol changes one 8-fold at 300 °C. The methods share their entropies, whose error can be tenfold too, and isn't in the spread.", "200 °C": {"log10_of_the_rate_per_s": {"ωB97M-V": -12.9, "PBE0-D3(BJ)": -10.5, "r²SCAN-D4": -10.3, "ωB97M(2)": -13.2, "CCSD(T)": -13.7}, "spread_across_methods_in_powers_of_ten": 3.4, "in_ωB97M-V": {"set_by": "the products' parting", "ΔH_kJ_per_mol": 293, "log10_of_the_prefactor_of_exp(−ΔH/RT)_per_s": 19.5}}, "300 °C": {"log10_of_the_rate_per_s": {"ωB97M-V": -7.2, "PBE0-D3(BJ)": -5.2, "r²SCAN-D4": -5.0, "ωB97M(2)": -7.4, "CCSD(T)": -7.9}, "spread_across_methods_in_powers_of_ten": 2.8, "in_ωB97M-V": {"set_by": "the products' parting", "ΔH_kJ_per_mol": 292, "log10_of_the_prefactor_of_exp(−ΔH/RT)_per_s": 19.5}}, "400 °C": {"log10_of_the_rate_per_s": {"ωB97M-V": -3.1, "PBE0-D3(BJ)": -1.5, "r²SCAN-D4": -1.3, "ωB97M(2)": -3.3, "CCSD(T)": -3.7}, "spread_across_methods_in_powers_of_ten": 2.4, "in_ωB97M-V": {"set_by": "the products' parting", "ΔH_kJ_per_mol": 291, "log10_of_the_prefactor_of_exp(−ΔH/RT)_per_s": 19.4}}}, "species": [{"species": "Cd(OtBu)2", "name": "bis(tert-butoxo)cadmium", "formula": "C8H18CdO2", "spin": "singlet", "starts_relaxed": {"by the learned potential": 32, "by DFT, until clearly higher": 3}, "in_PBE0-D3(BJ)": {"bonds_to_the_centre": [{"ligand": "OtBu", "count": 2, "distances_Å": {"Cd–O": 1.966}, "bond_order": 0.48, "relaxed_force_constant_N_per_m": 278, "ligand's_intrinsic_charge_e": -0.68}], "angles_degrees": {"O–Cd–O": [173]}, "centre's_charge_e": {"intrinsic": 1.36, "Bader": 1.16}, "dipole_moment_D": 1.5, "highest_filled_level_eV": -7.11, "orbital_gap_eV": 6.03, "zero_point_energy_kJ_per_mol": 655.2, "entropy_at_298_K_J_per_mol_K": 518, "strongest_harmonic_infrared_bands_[cm⁻¹,km/mol]": [[990, 192], [1217, 214], [3018, 135], [3096, 188], [3134, 111]], "atoms_Å": "Cd 0.000 0.000 0.000; C 0.778 3.240 -0.256; C 1.568 2.376 0.721; C 1.987 3.207 1.929; C 2.802 1.805 0.030; O 0.760 1.337 1.225; H 1.363 4.091 -0.612; H 0.482 2.655 -1.134; H -0.127 3.617 0.225; H 1.104 3.599 2.434; H 2.622 4.045 1.633; H 2.537 2.584 2.635; H 3.344 1.150 0.714; H 3.479 2.591 -0.311; H 2.512 1.220 -0.851; C 0.797 -1.788 -2.696; C -0.226 -2.368 -1.724; C 0.476 -3.242 -0.691; C -1.256 -3.192 -2.488; O -0.946 -1.335 -1.091; H 1.554 -1.208 -2.154; H 1.322 -2.568 -3.251; H 0.303 -1.125 -3.408; H 0.990 -4.088 -1.153; H 1.228 -2.661 -0.144; H -0.249 -3.626 0.029; H -1.999 -3.590 -1.796; H -1.770 -2.562 -3.215; H -0.787 -4.025 -3.016"}}, {"species": "Cd(OtBu)", "name": "(tert-butoxo)cadmium", "formula": "C4H9CdO", "spin": "doublet", "⟨S²⟩_in_ωB97M-V": 0.757, "starts_relaxed": {"by the learned potential": 24, "by DFT, until clearly higher": 1}, "in_PBE0-D3(BJ)": {"bonds_to_the_centre": [{"ligand": "OtBu", "count": 1, "distances_Å": {"Cd–O": 2.064}, "bond_order": 0.5, "relaxed_force_constant_N_per_m": 156, "ligand's_intrinsic_charge_e": -0.69}], "centre's_charge_e": {"intrinsic": 0.69, "Bader": 0.55}, "centre's_intrinsic_spin_population": 0.68, "dipole_moment_D": 1.56, "highest_filled_level_eV": -5.91, "orbital_gap_eV": 2.73, "zero_point_energy_kJ_per_mol": 325.7, "entropy_at_298_K_J_per_mol_K": 380, "strongest_harmonic_infrared_bands_[cm⁻¹,km/mol]": [[1216, 84], [1249, 59], [3022, 41], [3098, 89], [3132, 61]], "atoms_Å": "Cd 0.000 0.000 0.000; C -2.217 -0.369 3.708; C -1.088 0.169 2.826; C -1.185 1.690 2.744; C 0.259 -0.237 3.417; O -1.279 -0.414 1.566; H -2.161 -1.457 3.759; H -3.183 -0.094 3.283; H -2.149 0.035 4.721; H -0.371 2.089 2.129; H -1.116 2.157 3.729; H -2.132 1.979 2.286; H 0.391 0.146 4.432; H 0.344 -1.324 3.440; H 1.077 0.159 2.804"}}, {"species": "OtBu", "name": "tert-butoxyl radical", "formula": "C4H9O", "smiles": "CC(C)(C)[O]", "spin": "doublet", "⟨S²⟩_in_ωB97M-V": 0.754}], "run_times": ["search over shapes, conformers and spins, with the learned potential OrbMol-v2, 3 runs (14 to 29 atoms): 17 to 145 s each on 4 vCPUs (AMD EPYC, Intel Xeon).", "PBE0-D3(BJ) relaxations and vibrations, in the DFT code (29 atoms): 378 s on 16 vCPUs (AMD EPYC).", "single points in four functionals, with PBE0's charges and bond orders, in the DFT code (29 atoms): 141 s on 16 vCPUs (AMD EPYC).", "PBE0-D3(BJ) relaxations and vibrations, in the DFT code (15 atoms): 201 s on 8 vCPUs (AMD EPYC).", "single points in four functionals, with PBE0's charges and bond orders, in the DFT code (15 atoms): 102 s on 8 vCPUs (AMD EPYC).", "PBE0-D3(BJ) relaxations and vibrations, in the DFT code (14 atoms): 50 s on 4 vCPUs (AMD EPYC).", "single points in four functionals, with PBE0's charges and bond orders, in the DFT code (14 atoms): 85 s on 4 vCPUs (AMD EPYC).", "PBE0 single points without and with spin–orbit coupling, in the DFT code (29 atoms): 44 s on 8 vCPUs (AMD EPYC).", "CCSD(T) in a triple-zeta basis, and MP2 in a quadruple-zeta one, in the DFT code (29 atoms): 62 s on one H200.", "PBE0 single points without and with spin–orbit coupling, in the DFT code, 2 runs (14 to 15 atoms): 50 to 74 s each on 4 vCPUs (AMD EPYC).", "CCSD(T) in a triple-zeta basis, and MP2 in a quadruple-zeta one, in the DFT code, in which at least one calculation stopped for want of memory (15 atoms): 128 s on 16 vCPUs (AMD EPYC).", "CCSD(T) in a triple-zeta basis, and MP2 in a quadruple-zeta one, in the DFT code (15 atoms): 753 s on 32 vCPUs (AMD EPYC).", "CCSD(T) in a triple-zeta basis, and MP2 in a quadruple-zeta one, in the DFT code (14 atoms): 158 s on 16 vCPUs (AMD EPYC).", "PBE0-D3(BJ) single points of the two unrelaxed fragments, in the DFT code (15 atoms): 12 s on 8 vCPUs (AMD EPYC)."]}